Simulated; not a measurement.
{"formula": "CaIn2O4", "space_group": "Cmcm", "property": "spin–orbit splittings at the band edges", "method": {"name": "r²SCAN with spin–orbit coupling", "program": "dft", "known_error": "In our tests on 11 semiconductors with no atom heavier than tellurium, r²SCAN's split-off energies were typically 5% under the measured ones (in Carrier and Wei, arXiv:cond-mat/0403409), while its gaps are usually too narrow, and its spin splittings have had only one test against measurement (Sakano et al., arXiv:1205.3005)."}, "notes": ["The bands, and so the gap, were made self-consistent with spin–orbit coupling, with no atom moved.", "The crystal has an inversion, which with time reversal keeps every level twofold, so no band's spins are split.", "Coordinates of k are in the reciprocal axes of the conventional cell.", "The remaining notes are on the crystal's structure and ground state.", "The gap of an oxide of Zn, Cd, In or tetravalent Sn in r²SCAN is often half the real one."], "caution": "The crystal's structure or ground state is in some doubt; see the notes after the results.", "values": {"r²SCAN_gap_without_the_coupling_eV": 2.36, "r²SCAN_gap_with_the_coupling_eV": 2.36, "valence_top_at": "zone-boundary point k = (0, 1, 0)", "conduction_bottom_at": "Γ", "valence_spin_splitting_meV": 0, "valence_spin_splitting_coefficient_α_eV_Å": 0, "conduction_spin_splitting_meV": 0, "conduction_spin_splitting_coefficient_α_eV_Å": 0}, "measured": ["Measured on CaIn2O4 (Pnma): band gap 3.2 eV (powder, approximate, RuO2-loaded photocatalyst).", "Measured on CaIn2O4 (orthorhombic, Pnma): band gap 3.88 eV (powder, diffuse reflectance)."], "structure": {"cell": {"a": 3.201, "b": 10.573, "c": 10.459}, "sites": [["Ca", "4c", 0, 0.1118, 0.25], ["In", "8f", 0, 0.3659, 0.0725], ["O", "4a", 0, 0, 0], ["O", "4c", 0, 0.4568, 0.25], ["O", "8f", 0, 0.2727, 0.6125]], "relaxed_in": "r²SCAN", "starting_structure": "a guess, made by putting other elements into another crystal's structure, and relaxing or resizing it with learned potentials"}, "ground_state": {"method": "r²SCAN", "program": "dft", "energy_above_hull_meV_per_atom": 14, "magnetic_order": "none"}, "notes_on_the_results": {"notes": ["Without the coupling, neither edge is a threefold level that lies clear of the other bands, so no split-off energy is given.", "The remaining notes are on the crystal's structure and ground state.", "The crystal lies 14 meV per atom above another structure of this formula, one built by analogy with a form of SrIn₂O₄, in space group Pnma."]}, "run_times": {"this_property": ["r²SCAN+SOC single point with band energies (14 atoms, 80 k-points, with a search for the band edges over many further k-points): 12 s on 16 vCPUs (AMD EPYC)."]}}